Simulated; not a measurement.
{"formula": "Cs5BrCl4", "space_group": "I4/m", "property": "Bader charges", "method": {"name": "r²SCAN+rVV10, with Bader's analysis of the density", "program": "our DFT code", "known_error": "In our tests on over 100 crystals, our DFT code's and VASP's mean charges of an element differed by 0.01 e in the median, and by about 0.3 e at most, in perchlorates, where our DFT code's match a calculation with all the electrons."}, "notes": ["A Bader charge is not an oxidation state: in a salt it's usually smaller, and in an alloy it also counts how the atoms share the space.", "Our own script averages the atoms' charges, and gives any maximum of the density on a bond between two like atoms of a non-metal or metalloid to those atoms.", "The remaining notes are on the crystal's structure and ground state.", "The gap of a halide in r²SCAN+rVV10 is typically 25 to 35% too narrow, by our tests."], "structure": {"cell": {"a": 11.039, "c": 6.992}, "sites": [["Cs", "2a", 0, 0, 0], ["Cs", "8h", 0.1924, 0.3969, 0], ["Br", "2b", 0, 0, 0.5], ["Cl", "8h", 0.1033, 0.7, 0]], "relaxed_in": "r²SCAN+rVV10", "starting_structure": "a calculated one from the Alexandria database"}, "values": {"mean_charges_e": {"Cs": 0.85, "Br": -0.83, "Cl": -0.86}, "mean_basin_volumes_Å3": {"Cs": 40.2, "Br": 46.6, "Cl": 40.1}}, "ground_state": {"method": "r²SCAN+rVV10", "program": "our DFT code", "energy_above_hull_meV_per_atom": 42, "magnetic_order": "none"}, "notes_on_the_results": {"notes": ["The basins leave out 4% of the cell, where the density is under 0.001 electrons per bohr³."]}, "run_times": {"this_property": ["Our DFT code, r²SCAN+rVV10 single point with Bader charges (10 atoms, 96 k-points): 26 s on 4 vCPUs (Intel Xeon)."]}}